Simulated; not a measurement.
{"formula": "Sr7CaMnFe7O24", "space_group": "R3m", "property": "relaxed structure and formation energy", "method": {"name": "r²SCAN+U (U = 1.7 eV on Mn and 2.5 eV on Fe)", "program": "dft", "known_error": "On oxides and halides with a U in our tests, it missed measured formation enthalpies by 0.03 eV per atom and volumes by 1% on average. Its competing phases and elements may have used any of our builds. Put on one zero, their energies agreed within 0.13 meV per atom in nine of ten, but about one magnetic run in fifty ended in another state."}, "notes": ["A learned potential took the relaxation's first steps, and DFT finished it. No distortion of lower symmetry was looked for, except any that an order of spins or orbitals brings, so the crystal may be unstable against one.", "The hull is built from a list of measured and predicted phases of these elements, in the same method. Most of those were relaxed by a learned potential and then loosely by DFT, which in a few left the potential's cell as it was.", "The energies of the metals with a U, and of O₂, F₂ and Cl₂, each have a shift that is fitted to measured formation enthalpies.", "The states at the Fermi level are averaged over about 0.1 eV.", "A label such as Sr1 counts that element's sites, in the structure's order.", "The formation energy is relative to fcc Sr (ferromagnetic in r²SCAN, unlike the real metal; the moments lower that metal by about 8 meV per Sr atom), fcc Ca, Mn's fitted energy, Fe's fitted energy and O₂'s fitted energy.", "Our list of phases has no other structure of this formula, so none was compared.", "The relaxed crystal is itself among the listed phases, one from the Materials Project.", "r²SCAN+U can choose the wrong magnetic order, or give one to a crystal that really has none."], "caution": "Some of these results are doubtful; see the notes after them.", "structure": {"cell": {"a": 10.853, "c": 13.292}, "sites": [["Sr", "3a", 0, 0, 0], ["Sr", "9b", 0.1663, 0.8337, 0.3326], ["Sr", "9b", 0.1671, 0.8329, 0.833], ["Ca", "3a", 0, 0, 0.4971], ["Mn", "3a", 0, 0, 0.2501], ["Fe", "3a", 0, 0, 0.7486], ["Fe", "9b", 0.1661, 0.8339, 0.5826], ["Fe", "9b", 0.1671, 0.8329, 0.083], ["O", "9b", 0.0833, 0.9167, 0.167], ["O", "9b", 0.0827, 0.9173, 0.6645], ["O", "9b", 0.2496, 0.7504, 0.4992], ["O", "9b", 0.2513, 0.7487, 0.0012], ["O", "18c", 0.0015, 0.2483, 0.5003], ["O", "18c", 0.0834, 0.4152, 0.6653]], "relaxed_in": "r²SCAN+U (U = 1.7 eV on Mn and 2.5 eV on Fe)", "before_relaxation": {"source": "a calculated one from the Materials Project", "space_group": "R3m", "cell": {"a": 11.044, "c": 13.526}, "sites": [["Sr", "3a", 0, 0, 0], ["Sr", "9b", 0.1666, 0.8334, 0.3332], ["Sr", "9b", 0.1668, 0.8332, 0.8333], ["Ca", "3a", 0, 0, 0.5], ["Mn", "3a", 0, 0, 0.2504], ["Fe", "3a", 0, 0, 0.7495], ["Fe", "9b", 0.1663, 0.8337, 0.5831], ["Fe", "9b", 0.167, 0.833, 0.0834], ["O", "9b", 0.0827, 0.9173, 0.1677], ["O", "9b", 0.0828, 0.9172, 0.6651], ["O", "9b", 0.2497, 0.7503, 0.4999], ["O", "9b", 0.2515, 0.7485, 0.0004], ["O", "18c", 0.0007, 0.2483, 0.5003], ["O", "18c", 0.0833, 0.4159, 0.6663]]}}, "values": {"formation_energy_eV_per_atom": -2.263, "energy_above_hull_meV_per_atom": 13, "band_gap_eV": 0.0, "states_at_fermi_level_per_eV_per_atom": 0.12, "unenhanced_sommerfeld_coefficient_mJ_per_K2_per_mol_of_atoms": 0.28, "density_g_per_cm3": 5.45, "volume_Å3_per_atom": 11.3, "magnetic_order": "ferromagnetic", "kind_of_order_is_decided_in_this_method": true, "net_moment_μB_per_formula_unit": 31.01, "dimensions_of_bonding": 3, "is_polar": true, "nearest_neighbours_Å": {"Fe–O": 1.89, "Mn–O": 1.91, "Ca–O": 2.65, "Sr–O": 2.7}, "neighbours": {"Sr1, Sr2 and Sr3": "12 O at 2.70 to 2.74 Å [SrO₁₂ cuboctahedron]", "Ca": "12 O (3 at 2.65, 6 at 2.69 and 3 at 2.72 Å) [CaO₁₂ cuboctahedron]", "Mn": "6 O (3 at 1.91 and 3 at 1.92 Å) [MnO₆ octahedron]", "Fe1 and Fe2": "6 O at 1.89 to 1.93 Å [FeO₆ octahedron]", "Fe3": "6 O (1 at 1.92, 3 at 1.93 and 2 at 1.94 Å) [FeO₆ octahedron]", "O1": "1 Mn at 1.92 Å, 1 Fe at 1.93 Å (Mn–O–Fe 180°) and 4 Sr (1 at 2.70, 2 at 2.71 and 1 at 2.72 Å)", "O2 and O5": "2 Fe at 1.89 to 1.93 Å (179° apart), 1 Ca at 2.69 to 2.72 Å and 3 Sr at 2.71 to 2.74 Å", "O3 and O6": "2 Fe at 1.91 to 1.94 Å (180° apart) and 4 Sr at 2.71 to 2.73 Å", "O4": "1 Mn at 1.91 Å, 1 Fe at 1.92 Å (Mn–O–Fe 178°), 1 Ca at 2.65 Å and 3 Sr (2 at 2.71 and 1 at 2.74 Å)"}, "shortest_distances_of_other_pairs_Å": {"Ca–Mn": 3.28, "Ca–Fe": 3.3, "Sr–Mn": 3.31, "Sr–Fe": 3.32, "Sr–Ca": 3.82, "Fe–Fe": 3.82, "Mn–Fe": 3.83, "Sr–Sr": 3.83}, "lowest_mixture_of_other_formulas": [{"formula": "SrFeO3", "space_group": "Pm-3m", "share_of_atoms": 0.875, "formation_energy_eV_per_atom": -2.236, "structure_is_from": "the Materials Project"}, {"formula": "Ca2Mn3O8", "space_group": "C2/m", "share_of_atoms": 0.081, "formation_energy_eV_per_atom": -2.432, "structure_is_from": "the Materials Project"}, {"formula": "Ca2MnO4", "space_group": "I4_1/acd", "share_of_atoms": 0.044, "formation_energy_eV_per_atom": -2.784, "structure_is_from": "the Materials Project"}], "energy_above_that_mixture_meV_per_atom": 13}, "notes_on_the_results": {"notes": ["Through its 12 O, Sr1 shares faces with 6 Sr, 1 Mn and 7 Fe, and corners with 12 Sr. Through its 12 O, Sr2 shares faces with 4 Sr, 2 Ca, 1 Mn and 7 Fe, and corners with 12 Sr. Through its 12 O, Sr3 shares faces with 6 Sr, 1 Mn and 7 Fe, and corners with 8 Sr and 4 Ca. Through its 12 O, Ca shares faces with 6 Sr, 1 Mn and 7 Fe, and corners with 12 Sr. Through its 6 O, Mn shares faces with 7 Sr and 1 Ca, and corners with 6 Fe. Through their 6 O, Fe1 and Fe2 each share faces with 7 Sr and 1 Ca, and corners with 6 Fe (Fe–O–Fe 179 to 180°). Through its 6 O, Fe3 shares faces with 7 Sr and 1 Ca, and corners with 2 Mn and 4 Fe (Fe–O–Fe 179 to 180°).", "The Fe ions lie on a symmetry axis and, by a rough count from the net moment, may have their d level partly filled, and no run started from a Jahn–Teller distortion that alternates from ion to ion. So r²SCAN+U could have missed a gap that needs such a distortion, or an order of the orbitals or charges.", "Occupations of the d shells' natural orbitals, out of 1 for each spin, with U = 2.5 eV on Fe and 1.7 eV on Mn: Mn, majority 0.99 × 3, 0.55 × 2 and minority 0.26 × 2, 0.13 × 3; Fe1, majority 1.00 × 3, 0.88 × 2 and minority 0.28 × 2, 0.17 × 3; Fe2, majority 1.00 × 3, 0.85, 0.83 and minority 0.31, 0.30, 0.19, 0.18 × 2; Fe3, majority 1.00 × 3, 0.89 × 2 and minority 0.29, 0.27, 0.16 × 3.", "The electrons with a U may settle in several states, and this is the lowest that a search found in this cell.", "The crystal comes out as a metal with its U, which suits insulators: a U favours moments, and an order of charges or orbitals that would open a gap can be missed."]}, "run_times": {"relaxation_and_ground_state": ["The learned potential PET-OMat, first guess at the structure, which DFT may not use (40 atoms): 12 s on 4 vCPUs (AMD EPYC).", "r²SCAN+U single point, 35 runs (spin-polarised): from 10 s (40 atoms, 3×3×3 k-mesh, light settings) to 1.7 min (40 atoms, 256 k-points) on 16 vCPUs, summing to 22 min.", "r²SCAN+U single point (40 atoms, 3×3×3 k-mesh, spin-polarised): 60 s on 4 vCPUs (AMD EPYC).", "r²SCAN+U search for the lowest filling of the orbitals (40 atoms, 2×2×2 k-mesh, spin-polarised, light settings): 4.2 min on 16 vCPUs (AMD EPYC).", "r²SCAN+U search for the lowest filling of the orbitals (40 atoms, 2×2×2 k-mesh, spin-polarised, light settings): 44 s on 4 vCPUs (AMD EPYC).", "r²SCAN+U relaxation, 2 runs (40 atoms, 108 k-points, spin-polarised): 71 s (5 steps) and 74 s (6 steps) on 16 vCPUs (AMD EPYC).", "r²SCAN+U single point (40 atoms, 54 k-points, light settings): 2.7 min on 4 vCPUs (AMD EPYC).", "r²SCAN+U single point with band energies, 2 runs (40 atoms, 256 k-points, spin-polarised): 84 s (bands at 3 k-points) and 2.5 min (bands at 69 k-points) on 16 vCPUs (AMD EPYC).", "Together these used 9.1 vCPU-hours."]}}